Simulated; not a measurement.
{"formula": "C11H9F3N2O3", "space_group": "P-1", "property": "electric field gradients and quadrupole couplings", "method": {"name": "r²SCAN+rVV10", "program": "dft", "known_error": "In our tests on 74 crystals, 83 quadrupole couplings of various elements lay typically 10% from the measured ones, and within 25% four times in five, though small ones can be far off."}, "notes": ["The gradients are for atoms at rest. Vzz is the tensor's principal value of largest size. A coupling is the size of eQVzz/h, for the isotope's tabulated quadrupole moment Q (Stone, IAEA, INDC(NDS)-0833, 2021). A site's number counts its element's sites in the structure's order.", "Our tests had no ²H, and no ¹⁴N in a molecule. Where water or a CH₃, NH₃ or NH₄ group turns, a measured coupling is an average, and can be far smaller.", "The remaining notes are on the crystal's structure and ground state.", "In a crystal of molecules, the gap in r²SCAN+rVV10 was typically 35 to 45% narrower than by G₀W₀ in our tests."], "structure": {"cell": {"a": 5.456, "b": 7.6, "c": 14.86, "alpha": 100.77, "beta": 93.36, "gamma": 114.59}, "sites": [["C", "2i", -0.0133, 0.2172, 0.3096], ["C", "2i", 0.0196, 0.5989, 0.8157], ["C", "2i", 0.0798, 0.8251, 0.6057], ["C", "2i", 0.0958, 0.6562, 0.7268], ["C", "2i", 0.2304, 0.739, 0.5589], ["C", "2i", 0.2278, 0.7527, 0.1641], ["C", "2i", 0.2477, 0.5726, 0.6782], ["C", "2i", 0.262, 0.5846, 0.1953], ["C", "2i", 0.2686, 0.3312, 0.098], ["C", "2i", 0.3166, 0.6139, 0.5941], ["C", "2i", 0.3421, 0.1988, 0.0307], ["H", "2i", 0.0167, 0.9224, 0.5764], ["H", "2i", 0.1007, 0.1497, 0.2714], ["H", "2i", 0.181, 0.5729, 0.8492], ["H", "2i", 0.2013, 0.1423, 0.9658], ["H", "2i", 0.3103, 0.4737, 0.7066], ["H", "2i", 0.3292, 0.071, 0.0571], ["H", "2i", 0.363, 0.6448, 0.2674], ["H", "2i", 0.4345, 0.5497, 0.5567], ["H", "2i", 0.4532, 0.7192, 0.9834], ["O", "2i", 0.0146, 0.2471, 0.1208], ["O", "2i", 0.2153, 0.883, 0.4361], ["O", "2i", 0.433, 0.7007, 0.4292], ["N", "2i", 0.2975, 0.7773, 0.4689], ["N", "2i", 0.4207, 0.514, 0.136], ["F", "2i", 0.0757, 0.8168, 0.2168], ["F", "2i", 0.1016, 0.6955, 0.0755], ["F", "2i", 0.4681, 0.9096, 0.169]], "relaxed_in": "r²SCAN+rVV10", "starting_structure": "a measured one from the Crystallography Open Database"}, "values": {"sites": {"C1": {"Vzz_1e21_V_per_m2": 2.89, "asymmetry": 0.11}, "C2": {"Vzz_1e21_V_per_m2": 4.13, "asymmetry": 0.33}, "C3": {"Vzz_1e21_V_per_m2": 3.46, "asymmetry": 0.28}, "C4": {"Vzz_1e21_V_per_m2": 3.14, "asymmetry": 0.35}, "C5": {"Vzz_1e21_V_per_m2": -3.07, "asymmetry": 0.73}, "C6": {"Vzz_1e21_V_per_m2": -4.4, "asymmetry": 0.04}, "C7": {"Vzz_1e21_V_per_m2": 2.85, "asymmetry": 0.06}, "C8": {"Vzz_1e21_V_per_m2": -1.78, "asymmetry": 0.8}, "C9": {"Vzz_1e21_V_per_m2": -4.07, "asymmetry": 0.31}, "C10": {"Vzz_1e21_V_per_m2": 3.39, "asymmetry": 0.25}, "C11": {"Vzz_1e21_V_per_m2": 1.24, "asymmetry": 0.39}, "H1": {"Vzz_1e21_V_per_m2": 2.81, "asymmetry": 0.04, "isotope": "2H", "quadrupole_coupling_size_MHz": 0.194, "highest_NQR_line_MHz": 0.148}, "H2": {"Vzz_1e21_V_per_m2": 2.87, "asymmetry": 0.06, "isotope": "2H", "quadrupole_coupling_size_MHz": 0.198, "highest_NQR_line_MHz": 0.152}, "H3": {"Vzz_1e21_V_per_m2": 2.54, "asymmetry": 0.04, "isotope": "2H", "quadrupole_coupling_size_MHz": 0.175, "highest_NQR_line_MHz": 0.133}, "H4": {"Vzz_1e21_V_per_m2": 2.81, "asymmetry": 0.03, "isotope": "2H", "quadrupole_coupling_size_MHz": 0.194, "highest_NQR_line_MHz": 0.147}, "H5": {"Vzz_1e21_V_per_m2": 2.85, "asymmetry": 0.07, "isotope": "2H", "quadrupole_coupling_size_MHz": 0.197, "highest_NQR_line_MHz": 0.151}, "H6": {"Vzz_1e21_V_per_m2": 2.8, "asymmetry": 0.04, "isotope": "2H", "quadrupole_coupling_size_MHz": 0.194, "highest_NQR_line_MHz": 0.147}, "H7": {"Vzz_1e21_V_per_m2": 2.51, "asymmetry": 0.02, "isotope": "2H", "quadrupole_coupling_size_MHz": 0.173, "highest_NQR_line_MHz": 0.131}, "H8": {"Vzz_1e21_V_per_m2": 2.92, "asymmetry": 0.04, "isotope": "2H", "quadrupole_coupling_size_MHz": 0.201, "highest_NQR_line_MHz": 0.153}, "H9": {"Vzz_1e21_V_per_m2": 2.85, "asymmetry": 0.04, "isotope": "2H", "quadrupole_coupling_size_MHz": 0.197, "highest_NQR_line_MHz": 0.15}, "O1": {"Vzz_1e21_V_per_m2": 16.2, "asymmetry": 0.69, "isotope": "17O", "quadrupole_coupling_size_MHz": 10.0, "highest_NQR_line_MHz": 2.79}, "O2": {"Vzz_1e21_V_per_m2": -22.3, "asymmetry": 0.66, "isotope": "17O", "quadrupole_coupling_size_MHz": 13.8, "highest_NQR_line_MHz": 3.87}, "O3": {"Vzz_1e21_V_per_m2": -21.9, "asymmetry": 0.7, "isotope": "17O", "quadrupole_coupling_size_MHz": 13.6, "highest_NQR_line_MHz": 3.77}, "N1": {"Vzz_1e21_V_per_m2": -2.57, "asymmetry": 0.04, "Vzz_axis": "at 61° to its shortest bond (to O)", "isotope": "14N", "quadrupole_coupling_size_MHz": 1.27, "highest_NQR_line_MHz": 0.967}, "N2": {"Vzz_1e21_V_per_m2": -6.62, "asymmetry": 0.69, "Vzz_axis": "at 44° to its shortest bond (to C)", "isotope": "14N", "quadrupole_coupling_size_MHz": 3.27, "highest_NQR_line_MHz": 3.02}, "F1": {"Vzz_1e21_V_per_m2": 27.1, "asymmetry": 0.03}, "F2": {"Vzz_1e21_V_per_m2": 26.8, "asymmetry": 0.01}, "F3": {"Vzz_1e21_V_per_m2": 27.2, "asymmetry": 0.02}}}, "ground_state": {"method": "r²SCAN+rVV10", "program": "dft", "energy_above_hull_meV_per_atom": 389, "magnetic_order": "none"}, "notes_on_the_results": {"notes": ["By Löwdin's projections, N1's p orbital along the axis of Vzz holds 1.13 electrons, and the two across it 1.06 each on average; N2's p orbital along the axis of Vzz holds 1.56 electrons, and the two across it 1.20 each on average. These counts move charge from anions to cations, so they compare only between sites with like neighbours, and to about 0.03 electron. In our tests such counts followed large changes of a gradient, but not always those of about 10%.", "The remaining notes are on the crystal's structure and ground state.", "Its volume ends 10% smaller than in the measured structure from which it began. The calculation leaves out thermal and zero-point expansion."]}, "run_times": {"this_property": ["r²SCAN+rVV10 single point with electric field gradients (56 atoms, 96 k-points): 28 s on 16 vCPUs (AMD EPYC).", "r²SCAN+rVV10 single point (56 atoms, 96 k-points): 51 s on 16 vCPUs (AMD EPYC).", "Together these used 21 vCPU-minutes."]}}